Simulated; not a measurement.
{"title": "Ligand's swap with surface hydrogen, on Si(100)-(2×1), with one H on each dimer atom: SiH₂I₂ swaps I for the hydrogen of Si–H", "sort": "ligand's swap with surface hydrogen", "process": "Steps of this sort occur in area-selective deposition. These molecules and this surface are one of many combinations that were calculated for comparison, and need not be a working process.", "equation": "Si–H* + SiH₂I₂ → Si–I* + SiH₃I", "notation": "A star marks what is bound to the surface.", "surface": "Si(100)-(2×1), with one H on each dimer atom", "molecules": ["SiH₂I₂, diiodosilane"], "series": [{"series": "on Si(100)-(2×1), with one H on each dimer atom: SiH₂L₂ swaps L for the hydrogen of Si–H", "what_changes": "the ligand L", "here": "I"}], "method": {"slab": "The slab was cut from the bulk crystal, with 7 atomic layers and an H-capped back. The lowest 2 layers and their H are held. The cell has r²SCAN+rVV10's own lattice constants. This is the flat monohydride, whereas a wafer that was last cleaned in HF is rougher and richer in H. For this record DFT relaxed all but the 32 held atoms of the slab's 80 (Si₅₆H₂₄), in a periodic cell of 10.87 by 10.87 Å at 90° (1.18 nm²) that is 27.5 Å high. Any DFT that went into making the slab beforehand, as for its lattice constants, was done in our DFT code, another plane-wave PAW code.", "dft": "Plane-wave PAW DFT in VASP 6.6.1, with a cutoff of 500 eV, a 2×2 mesh of k-points shifted from Γ by 0.5 and 0.5 of a step, Gaussian smearing of 0.01 eV and a dipole correction. Each gas is one molecule in a box, at the same cutoff. The PAW datasets are VASP's H_GW, I and Si, whose projectors are applied in real space on slabs. Structures were converged on r²SCAN+rVV10's own forces, to 0.03 eV/Å unless a doubt says otherwise, by our optimiser, in which a learned potential only chooses the next point. Each energy is then a single point from a fresh start, with its total moment held at a whole number. Where a closed shell on a slab had orbitals that polarise easily, or a narrow gap, a start with opposed moments was tried too, and a triplet if that won, if the gap was narrow or, in r²SCAN+rVV10, if one atom had filled and empty levels close together. A molecule with a small gap was tried at other total moments. Other methods began from r²SCAN+rVV10's moments, and on a slab kept an open shell's total. The lowest state is given, and that search can miss a lower one. The values in HSE06-D3(BJ), rev-vdW-DF2 and RPBE are such single points on r²SCAN+rVV10's structures, and not those methods' own minima or saddles. RPBE has no dispersion term, so can put a state that dispersion binds, as it does a large adsorbed molecule, far too high. Short launches in RPBE start each run, seed its spins, and print the charges of r²SCAN+rVV10's orbitals, which they then hold still. Their energies and forces, of which VASP can warn, aren't used.", "search": "Paths were searched with the potential PET-MAD (PET-MAD-S 1.6, learned from r²SCAN without spin), with D3(BJ) added. From 2 choices of reacting atoms it relaxed 224 poses with the bonds half made, tried to climb from 34 of them to saddles, and drove the bonds from 20 other starts, and found 30 paths, repeats included. A second learned potential made 161 further searches for saddles and relaxed 200 poses of the adsorbed gas. The path that is given began as the second potential's proposal. 8 of the lowest paths were then tried in DFT. The record gives one that runs downhill from the gas if there is one, and otherwise the lowest, preferring those without side reactions. Each saddle has a negative curvature in DFT, and was followed down on both sides. A lower path, or another reaction altogether, may exist. Any barrier between the gas and the path's start wasn't searched for in DFT.", "clusters": "A value “on a cluster” is the slab's in HSE06-D3(BJ), plus the named method's less HSE06-D3(BJ)'s on H12I2Si5, which is cut from each structure around the reacting atoms, with H on its 8 cut bonds. A gas is its own cluster. Those runs are PySCF's, all-electron and scalar-relativistic (X2C), with density fitting and no counterpoise correction. The functionals are in x2c-TZVPPall with added diffuse functions, and the VV10 and rVV10 terms are evaluated on densities that were converged without them. CCSD(T) is on restricted Hartree–Fock orbitals in x2c-TZVPPall, with a frozen core, and without the empty natural orbitals that MP2 and HSE06 hardly fill. MP2 adds those orbitals and the step to x2c-QZVPPall with diffuse functions, without extrapolating. Whatever the cluster leaves out, such as most of a molecule's binding by dispersion, stays the hybrid's. As a test of the cut, the change from r²SCAN+rVV10 to HSE06-D3(BJ) in the barrier differs by 0.05 eV between cluster and slab, or 3% of that value. In six other cases, ωB97M-V's values on a cluster lay a mean 0.07 eV (6%) from its values on the whole slab in our DFT code, mostly binding more, and 0.19 eV (25%) for one adsorption.", "zero_point_terms": "They are harmonic, from the vibrations of 11 atoms at and around the reacting bonds, with all the others held. Each is for r²SCAN+rVV10's own states, and needn't suit a method whose value is between others. DFT's are from central differences of 0.03 Å, which soften the turning of an X–H, so that a free H₂'s or HF's reads up to about 200i cm⁻¹. "}, "known_errors": ["This sort of step hasn't been checked against measurements. Where 17 of our saddles' energies from the gas were set against experiments, mostly for small molecules on silicon and metals, r²SCAN+rVV10 was off by 0.38 eV on average (70% of their mean size), and too low in 16. On the same structures the error was 0.30 eV (55%) in rev-vdW-DF2, 0.28 eV (51%) in RPBE. These checks, and any counts of repeated searches, are from calculations in our DFT code, another code. On our DFT code's structures for 81 cases, VASP's barriers and energies differed from that code's by a mean 0.016 eV in r²SCAN+rVV10 (1.4% of their mean size), by 0.009 eV or less in HSE06-D3(BJ) and RPBE (under 1%), and by 0.031 eV in rev-vdW-DF2 (3%). In the 38 quickest of 64 cases that were repeated whole, r²SCAN+rVV10's values differed by a median 0.013 eV (1%). But three of those searches ended with another path or site, and had values up to fourfold, or 1.5 eV, apart.", "In 97 random steps of this kind, searched with one potential, a second search with twice the tries found a path more than 0.1 eV lower, or one with no barrier, in 16, where barriers averaged 0.9 eV. Three slower ones hadn't ended, and neither search can find a mechanism that wasn't among its routes.", "In our DFT code, a finer k-mesh moved barriers and reaction energies by under 0.01 eV on average (under 1%), and by 0.17 eV at most.", "Energies are electronic ones, extrapolated to no smearing, with no zero-point, thermal or entropy terms and no spin–orbit coupling. They hold for this slab and coverage, and the slab's size wasn't varied for this case."], "reacting_bonds": {"site_and_mechanism": "at a SiH bonded to three Si", "bonds_to_form": ["Si55–I85", "Si81–H79"], "bonds_to_break": ["Si55–H79"], "bonds_free_to_break_or_stay": ["Si81–I85"]}, "outcome": "One saddle was found on the path.", "values": [{"quantity": "barrier", "definition": "The energy of the saddle less that of the adsorbed complex. The path itself starts 0.03 eV above the latter, and no barrier between those two was calculated.", "eV": {"r²SCAN+rVV10": 1.43, "CCSD(T) on a cluster": 1.63, "HSE06-D3(BJ)": 1.37, "rev-vdW-DF2": 1.28, "RPBE": 1.63, "ωB97M-V on a cluster": 1.51}, "agreement": "The slab's 3 methods with dispersion span 0.15 eV, or 10% of r²SCAN+rVV10's value.", "zero_point_term_to_add_eV": {"r²SCAN+rVV10": -0.05}}, {"quantity": "saddle's energy from the gas", "definition": "The energy of the saddle less that of the reactants apart. It's negative where the saddle lies below the gas's level.", "eV": {"r²SCAN+rVV10": 1.05, "CCSD(T) on a cluster": 1.06, "HSE06-D3(BJ)": 0.75, "rev-vdW-DF2": 0.85, "RPBE": 1.92, "ωB97M-V on a cluster": 0.93}, "agreement": "The slab's 3 methods with dispersion agree on the sign, and span 0.30 eV, or 29% of r²SCAN+rVV10's value. RPBE, without dispersion, has the same sign as r²SCAN+rVV10.", "zero_point_term_to_add_eV": {"r²SCAN+rVV10": -0.04}}, {"quantity": "reverse barrier", "definition": "The energy of the saddle less that of the path's end.", "eV": {"r²SCAN+rVV10": 1.62, "CCSD(T) on a cluster": 1.85, "HSE06-D3(BJ)": 1.62, "rev-vdW-DF2": 1.49, "RPBE": 1.75, "ωB97M-V on a cluster": 1.75}, "agreement": "The slab's 3 methods with dispersion span 0.13 eV, or 8% of r²SCAN+rVV10's value.", "zero_point_term_to_add_eV": {"r²SCAN+rVV10": -0.05}}, {"quantity": "largest rise", "definition": "Each method's own largest rise from one state to a later one, between the reactants and the products, among the states that it calculated. In r²SCAN+rVV10 it's from the adsorbed complex to the saddle.", "eV": {"r²SCAN+rVV10": 1.43, "CCSD(T) on a cluster": 1.63, "HSE06-D3(BJ)": 1.37, "rev-vdW-DF2": 1.28, "RPBE": 1.92, "ωB97M-V on a cluster": 1.51}, "agreement": "The slab's 3 methods with dispersion span 0.15 eV, or 10% of r²SCAN+rVV10's value.", "zero_point_term_to_add_eV": {"r²SCAN+rVV10": -0.05}}, {"quantity": "adsorption energy", "definition": "The energy of the adsorbed complex less that of the reactants apart. It's negative where the gas binds, before it reacts. Only places near the reacting sites were searched.", "eV": {"r²SCAN+rVV10": -0.38, "CCSD(T) on a cluster": -0.58, "HSE06-D3(BJ)": -0.62, "rev-vdW-DF2": -0.43, "RPBE": 0.29, "ωB97M-V on a cluster": -0.58}, "agreement": "The slab's 3 methods with dispersion agree on the sign, and span 0.24 eV, or 63% of r²SCAN+rVV10's value. RPBE, without dispersion, has the opposite sign to r²SCAN+rVV10.", "zero_point_term_to_add_eV": {"r²SCAN+rVV10": 0.01}}, {"quantity": "reaction energy", "definition": "The energy of the products apart less that of the reactants apart. It's negative where the step releases energy. The surface after was relaxed from this path's end, and may not be in its lowest form.", "eV": {"r²SCAN+rVV10": -0.25, "CCSD(T) on a cluster": -0.35, "HSE06-D3(BJ)": -0.37, "rev-vdW-DF2": -0.3, "RPBE": -0.08, "ωB97M-V on a cluster": -0.36}, "agreement": "The slab's 3 methods with dispersion agree on the sign, and span 0.12 eV, or 48% of r²SCAN+rVV10's value. RPBE, without dispersion, has the same sign as r²SCAN+rVV10.", "zero_point_term_to_add_eV": {"r²SCAN+rVV10": -0.01}}, {"quantity": "reaction energy before anything leaves", "definition": "The energy of the path's end less that of the reactants apart.", "eV": {"r²SCAN+rVV10": -0.56, "CCSD(T) on a cluster": -0.79, "HSE06-D3(BJ)": -0.86, "rev-vdW-DF2": -0.65, "RPBE": 0.17, "ωB97M-V on a cluster": -0.82}, "agreement": "The slab's 3 methods with dispersion agree on the sign, and span 0.30 eV, or 54% of r²SCAN+rVV10's value. RPBE, without dispersion, has the opposite sign to r²SCAN+rVV10.", "zero_point_term_to_add_eV": {"r²SCAN+rVV10": 0.01}}, {"quantity": "desorption energy of what leaves", "definition": "The energy of the products apart less that of the path's end. It includes the surface's relaxation afterwards, and no barrier to it was searched for.", "eV": {"r²SCAN+rVV10": 0.31, "CCSD(T) on a cluster": 0.44, "HSE06-D3(BJ)": 0.5, "rev-vdW-DF2": 0.35, "RPBE": -0.25, "ωB97M-V on a cluster": 0.46}, "agreement": "The slab's 3 methods with dispersion agree on the sign, and span 0.19 eV, or 61% of r²SCAN+rVV10's value. RPBE, without dispersion, has the opposite sign to r²SCAN+rVV10.", "zero_point_term_to_add_eV": {"r²SCAN+rVV10": -0.02}}], "rate_constants": {"about": "log₁₀ of rates in s⁻¹ over one saddle at one site, by harmonic transition-state theory. Each takes its method's energies, and r²SCAN+rVV10's quantum vibrations of the atoms that the zero-point terms cover, with those under 50 cm⁻¹ raised to that. The spread is that of the methods with dispersion. It isn't the whole error, since tunnelling, other paths, anharmonic motion and the other atoms' entropy are left out. None is given where a barrier is too low for the theory, or from a molecule that the method binds by under 3kT. They haven't been checked against measurements, and aren't rates of growth or etching.", "tables": [{"of": "From the gas over the saddle. It's for a free site and an ideal gas at 1 Torr, and holds while adsorbed molecules mostly desorb again. None is given where they would mostly fill the site.", "rates": [{"celsius": 100, "log10_per_second": {"r²SCAN+rVV10": -13.6, "CCSD(T) on a cluster": -13.7, "HSE06-D3(BJ)": -9.6, "rev-vdW-DF2": -10.8, "RPBE": -25.4, "ωB97M-V on a cluster": -12.0}, "spread_in_decades": 4.1}, {"celsius": 200, "log10_per_second": {"r²SCAN+rVV10": -10.5, "CCSD(T) on a cluster": -10.5, "HSE06-D3(BJ)": -7.3, "rev-vdW-DF2": -8.3, "RPBE": -19.7, "ωB97M-V on a cluster": -9.2}, "spread_in_decades": 3.2}, {"celsius": 300, "log10_per_second": {"r²SCAN+rVV10": -8.4, "CCSD(T) on a cluster": -8.5, "HSE06-D3(BJ)": -5.8, "rev-vdW-DF2": -6.6, "RPBE": -16.0, "ωB97M-V on a cluster": -7.3}, "spread_in_decades": 2.7}, {"celsius": 400, "log10_per_second": {"r²SCAN+rVV10": -6.9, "CCSD(T) on a cluster": -7.0, "HSE06-D3(BJ)": -4.7, "rev-vdW-DF2": -5.4, "RPBE": -13.4, "ωB97M-V on a cluster": -6.0}, "spread_in_decades": 2.3}]}, {"of": "From the adsorbed complex over the saddle. The molecule can desorb instead, so this doesn't rank gases by how readily they react.", "rates": [{"celsius": 100, "log10_per_second": {"r²SCAN+rVV10": -5.7, "CCSD(T) on a cluster": -8.4, "HSE06-D3(BJ)": -4.9, "rev-vdW-DF2": -3.6, "RPBE": null, "ωB97M-V on a cluster": -6.7}, "spread_in_decades": 4.8}, {"celsius": 200, "log10_per_second": {"r²SCAN+rVV10": -1.7, "CCSD(T) on a cluster": -3.8, "HSE06-D3(BJ)": -1.1, "rev-vdW-DF2": -0.1, "RPBE": null, "ωB97M-V on a cluster": -2.5}, "spread_in_decades": 3.7}, {"celsius": 300, "log10_per_second": {"r²SCAN+rVV10": 0.9, "CCSD(T) on a cluster": -0.8, "HSE06-D3(BJ)": 1.4, "rev-vdW-DF2": 2.3, "RPBE": null, "ωB97M-V on a cluster": 0.3}, "spread_in_decades": 3.1}, {"celsius": 400, "log10_per_second": {"r²SCAN+rVV10": 2.8, "CCSD(T) on a cluster": 1.3, "HSE06-D3(BJ)": 3.2, "rev-vdW-DF2": 3.9, "RPBE": null, "ωB97M-V on a cluster": 2.2}, "spread_in_decades": 2.6}]}, {"of": "Backwards from the path's end over the saddle. The molecule can desorb instead, so this doesn't rank gases by how readily they react.", "rates": [{"celsius": 100, "log10_per_second": {"r²SCAN+rVV10": -9.1, "CCSD(T) on a cluster": -12.2, "HSE06-D3(BJ)": -9.1, "rev-vdW-DF2": -7.4, "RPBE": null, "ωB97M-V on a cluster": -10.9}, "spread_in_decades": 4.8}, {"celsius": 200, "log10_per_second": {"r²SCAN+rVV10": -4.6, "CCSD(T) on a cluster": -7.1, "HSE06-D3(BJ)": -4.6, "rev-vdW-DF2": -3.3, "RPBE": null, "ωB97M-V on a cluster": -6.0}, "spread_in_decades": 3.8}, {"celsius": 300, "log10_per_second": {"r²SCAN+rVV10": -1.7, "CCSD(T) on a cluster": -3.7, "HSE06-D3(BJ)": -1.7, "rev-vdW-DF2": -0.6, "RPBE": null, "ωB97M-V on a cluster": -2.8}, "spread_in_decades": 3.1}, {"celsius": 400, "log10_per_second": {"r²SCAN+rVV10": 0.4, "CCSD(T) on a cluster": -1.3, "HSE06-D3(BJ)": 0.4, "rev-vdW-DF2": 1.3, "RPBE": null, "ωB97M-V on a cluster": -0.6}, "spread_in_decades": 2.6}]}]}, "notes": ["A separate search over sites and conformers found no product of this equation alone that lies more than 0.05 eV below this path's.", "HSE06-D3(BJ)'s exact exchange is on VASP's coarser grid (PRECFOCK = Fast). "], "states": {"about": "All of these are r²SCAN+rVV10's, unless a key names another method. An atom's number is its place in the cell, and a bonded neighbour is any atom within about 1.3 times the sum of the covalent radii, which at a saddle can be a mere contact. Energies count from the surface before the step, with any arriving gas far away. An imaginary wavenumber is from DFT's curvature along a direction that the optimiser's model gave, so its size is roughly a lower limit. Stiff vibrations are the harmonic ones above 1300 cm⁻¹, of the atoms around the reacting bonds alone. A slab's gap and edges are those of the whole thin slab at its k-points, surface states and underside included, so they aren't the material's own. Those points omit Γ, so they can overstate even the slab's gap, and serve only to compare states. Where a molecule has no bound empty level, its LUMO is a state of its box. The dipole is the whole cell's, and is positive where its positive end is on top. Bader's charges are left out where their basins were doubtful, and on a slab with covalent bonds between like atoms, where their signs can mislead. Hirshfeld's are on another scale, and are usually several times smaller. ", "in_order": [{"state": "the surface before the step", "is": "a minimum", "lengths_Å": {"Si55–H79": 1.49}, "stiff_vibrations_per_cm": [2153, 2159], "bonded_neighbours_Å": {"Si55": "H79 1.49, Si47 2.35, Si42 2.36, Si54 2.41", "H79": "Si55 1.49"}, "hirshfeld_charges_e": {"Si55": 0.07, "H79": -0.07}, "gap_eV": {"r²SCAN+rVV10": 1.69, "HSE06-D3(BJ)": 2.12}, "band_edges_from_the_vacuum_eV": {"r²SCAN+rVV10": {"highest_filled": -5.25, "lowest_empty": -3.56}, "HSE06-D3(BJ)": {"highest_filled": -5.5, "lowest_empty": -3.38}}, "dipole_e_Å": 0.04}, {"state": "the arriving gas", "is": "a molecule of SiH₂I₂", "lengths_Å": {"Si81–I85": 2.43}, "stiff_vibrations_per_cm": [2241, 2260], "bonded_neighbours_Å": {"Si81": "H82 1.48, H83 1.48, I85 2.43, I84 2.43", "I85": "Si81 2.43"}, "hirshfeld_charges_e": {"Si81": 0.25, "I85": -0.06}, "homo_lumo_gap_eV": {"r²SCAN+rVV10": 4.9, "HSE06-D3(BJ)": 5.48}}, {"state": "the adsorbed complex", "is": "a minimum off the path, the lowest that was found with the gas whole, which may lie at another site", "energy_eV": -0.38, "lengths_Å": {"Si81–I85": 2.44, "Si81–H77": 2.79, "Si81–H80": 2.93}, "stiff_vibrations_per_cm": [2159, 2165, 2220, 2251], "bonded_neighbours_Å": {"H77": "Si53 1.49", "H80": "Si56 1.49", "Si81": "H82 1.48, H83 1.48, I84 2.44, I85 2.44", "I85": "Si81 2.44"}, "hirshfeld_charges_e": {"H77": -0.08, "H80": -0.09, "Si81": 0.24, "I85": 0.0}, "gap_eV": {"r²SCAN+rVV10": 1.69, "HSE06-D3(BJ)": 2.12}, "dipole_e_Å": -0.03}, {"state": "the path's start", "is": "a minimum", "energy_eV": -0.35, "lengths_Å": {"Si55–I85": 4.39, "Si81–H79": 2.92, "Si55–H79": 1.49, "Si81–I85": 2.44}}, {"state": "the saddle", "is": "a saddle", "energy_eV": 1.05, "lengths_Å": {"Si55–I85": 3.36, "Si81–H79": 1.56, "Si55–H79": 1.74, "Si81–I85": 2.97}, "angles_deg": {"H79–Si55–I85": 64, "Si81–I85–Si55": 61, "Si55–H79–Si81": 153, "I85–Si81–H79": 77}, "stiff_vibrations_per_cm": [1755, 2174, 2267, 2315], "bonded_neighbours_Å": {"Si55": "H79 1.74, Si42 2.33, Si47 2.35, Si54 2.41", "H79": "Si81 1.56, Si55 1.74", "Si81": "H82 1.47, H83 1.47, H79 1.56, I84 2.50, I85 2.97", "I85": "Si81 2.97"}, "hirshfeld_charges_e": {"Si55": 0.13, "H79": -0.08, "Si81": 0.27, "I85": -0.16}, "gap_eV": {"r²SCAN+rVV10": 1.29, "HSE06-D3(BJ)": 1.74}, "dipole_e_Å": -0.22}, {"state": "the path's end", "is": "a minimum", "energy_eV": -0.56, "lengths_Å": {"Si55–I85": 2.49, "Si81–H79": 1.48, "Si55–H79": 3.7, "Si81–I85": 4.23}, "stiff_vibrations_per_cm": [2174, 2231, 2251, 2258], "bonded_neighbours_Å": {"Si55": "Si42 2.35, Si47 2.35, Si54 2.41, I85 2.49", "H79": "Si81 1.48", "Si81": "H83 1.48, H79 1.48, H82 1.48, I84 2.45", "I85": "Si55 2.49"}, "hirshfeld_charges_e": {"Si55": 0.06, "H79": -0.08, "Si81": 0.27, "I85": -0.04}, "gap_eV": {"r²SCAN+rVV10": 1.67, "HSE06-D3(BJ)": 2.1}, "dipole_e_Å": -0.03}, {"state": "the surface after the step", "is": "a minimum", "lengths_Å": {"Si55–I85": 2.48}, "stiff_vibrations_per_cm": [2166], "bonded_neighbours_Å": {"Si55": "Si42 2.35, Si47 2.35, Si54 2.41, I85 2.48", "I85": "Si55 2.48"}, "hirshfeld_charges_e": {"Si55": 0.05, "I85": -0.05}, "gap_eV": {"r²SCAN+rVV10": 1.68, "HSE06-D3(BJ)": 2.11}, "band_edges_from_the_vacuum_eV": {"r²SCAN+rVV10": {"highest_filled": -5.44, "lowest_empty": -3.76}, "HSE06-D3(BJ)": {"highest_filled": -5.7, "lowest_empty": -3.59}}, "dipole_e_Å": -0.08}, {"state": "the leaving gas", "is": "a molecule of SiH₃I", "lengths_Å": {"Si81–H79": 1.48}, "stiff_vibrations_per_cm": [2235, 2252, 2253], "bonded_neighbours_Å": {"H79": "Si81 1.48", "Si81": "H83 1.48, H82 1.48, H79 1.48, I84 2.44"}, "hirshfeld_charges_e": {"H79": -0.07, "Si81": 0.28}, "homo_lumo_gap_eV": {"r²SCAN+rVV10": 5.54, "HSE06-D3(BJ)": 6.07}}]}, "structures": {"about": "Positions in Å of the reacting groups and the atoms that hold them, with the vacuum along +z. The slab is periodic in its plane, so two bonded atoms may be printed a cell apart. The minima and saddles are r²SCAN+rVV10's.", "the path's start": "Si42 6.87 9.44 13.74; Si47 9.60 12.16 13.70; Si54 10.37 8.66 14.94; Si55 8.68 10.37 14.92; H79 8.33 10.81 16.30; Si81 7.48 9.24 18.61; H82 7.01 8.35 19.69; H83 7.81 8.49 17.39; I84 9.50 10.38 19.37; I85 5.67 10.80 18.09", "the saddle": "Si42 6.83 9.41 13.75; Si47 9.60 12.19 13.72; Si54 10.42 8.59 14.90; Si55 8.72 10.30 14.79; H79 9.07 10.76 16.44; Si81 8.76 10.83 17.97; H82 8.42 12.16 18.46; H83 8.18 9.59 18.49; I84 11.18 10.63 18.61; I85 6.08 11.10 16.72", "the path's end": "Si42 6.86 9.43 13.69; Si47 9.60 12.17 13.71; Si54 10.35 8.65 14.94; Si55 8.65 10.36 14.88; H79 11.33 10.57 17.43; Si81 11.66 9.78 18.63; H82 12.11 10.66 19.73; H83 10.52 8.95 19.06; I84 13.52 8.28 18.06; I85 7.90 11.03 17.16"}, "run_times": ["search for the step's paths with the learned potential PET-MAD and D3(BJ) (85 atoms): 3,214 s on 16 vCPUs (AMD EPYC).", "first guesses at the step's saddles with the learned potential PET-MAD and D3(BJ) (85 atoms): 258 s on 16 vCPUs (AMD EPYC).", "searches for saddles and their ends with a learned potential, and not DFT, 3 runs (85 atoms): 17 to 142 s each on one shared H100.", "relaxations with a learned potential, and not DFT, 2 runs (80 to 85 atoms): 17 s each on one shared H100.", "checks of the proposed structures with the learned potential PET-MAD and D3(BJ), 2 runs (85 atoms): 30 to 69 s each on 8 vCPUs (AMD EPYC, Intel Xeon).", "search for the lowest product with the learned potential PET-MAD and D3(BJ) (85 atoms): 142 s on 16 vCPUs (AMD EPYC).", "single points of a molecule or a capped cluster in HSE06-D3(BJ), ωB97M-V, r²SCAN+rVV10, in a triple-zeta basis, in PySCF, 7 runs (5 to 19 atoms): 26 to 238 s each on 8 vCPUs (AMD EPYC).", "CCSD(T) of a molecule or a capped cluster in a triple-zeta basis, with MP2 in a quadruple-zeta one, in PySCF, 4 runs (5 to 14 atoms): 22 to 227 s each on 8 vCPUs (AMD EPYC).", "CCSD(T) of a molecule or a capped cluster in a triple-zeta basis, with MP2 in a quadruple-zeta one, in PySCF, 3 runs (19 atoms): 987 to 1,557 s each on 16 vCPUs (AMD EPYC)."]}